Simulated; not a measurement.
{"formula": "Mn6GaC", "space_group": "R-3", "property": "magnetic ground state among collinear orders", "method": {"name": "r²SCAN", "program": "dft", "known_error": "On metals of V to Ni other than oxides and halides in our tests, it told rightly whether a magnet has a net moment or is an antiferromagnet in 82 of 96, made strong magnets' net moments 14% too large on average, and gave moments to 13 of 22 that have no magnetic order. Its competing phases and elements may have used any of our builds. Put on one zero, their energies agreed within 0.13 meV per atom in nine of ten, but about one magnetic run in fifty ended in another state."}, "notes": ["The moments are spins alone, and a site's is that within a sphere whose radius is about 0.4 of its atom's shortest bond.", "Plain r²SCAN's moments in the antiferromagnetic metals that we tested were about right where the measured ones are large, but 1 to 2 μB too high where those are about 2 μB or less. Plain r²SCAN also gives moments, small or large, to many metals that have no magnetic order.", "r²SCAN's large moments on Mn made several metals' volumes over 5% too large in our tests."], "caution": "Some of these results are doubtful; see the notes after them.", "values": {"magnetic_order": "antiferromagnetic", "kind_of_order_is_decided_in_this_method": true, "net_moment_μB_per_formula_unit": 0.0, "site_moments_μB": {"Mn": [3.0, -3.0], "C": [0.3, -0.3]}, "list_of_orders": [{"order": "the ground state's order (spins opposed in none of the Mn–Mn pairs at 2.66 Å, all at 2.73 Å and none at 2.77 Å)", "energy_meV_per_magnetic_atom": -100}, {"order": "spins opposed in 1/3 of the Mn–Mn pairs at 2.66 Å, 2/3 at 2.73 Å and 2/3 at 2.77 Å", "energy_meV_per_magnetic_atom": -33}, {"order": "spins opposed in all of the Mn–Mn pairs at 2.66 Å, 2/3 at 2.73 Å and 2/3 at 2.77 Å", "energy_meV_per_magnetic_atom": -31}, {"order": "spins opposed in none of the Mn–Mn pairs at 2.66 Å, 2/3 at 2.73 Å and 2/3 at 2.77 Å", "energy_meV_per_magnetic_atom": -28}, {"order": "parallel spins", "energy_meV_per_magnetic_atom": 0}]}, "structure": {"cell": {"a": 7.322, "c": 6.692}, "sites": [["Mn", "18f", 0.0474, 0.2434, 0.6656], ["Ga", "3a", 0, 0, 0], ["C", "3b", 0, 0, 0.5]], "relaxed_in": "r²SCAN", "starting_structure": "a calculated one from the Alexandria database"}, "ground_state": {"method": "r²SCAN", "program": "dft", "energy_above_hull_meV_per_atom": 51}, "notes_on_the_results": {"notes": ["By their coarse meshes of k-points, the list's energies can be several meV off.", "The crystal's relaxation began in space group P-1 with 8 atoms in the primitive cell, and ended within 0.03 Å of the higher symmetry of space group R-3.", "Spins are opposed in all of the Mn–Mn pairs at 2.71 Å and in half at 2.75 Å.", "This is the lowest state found from 20 collinear starts. The list's distances and energies, per Mn, are from rougher runs with fewer k-points, on the structure relaxed from parallel spins. With the two compared states relaxed and with the full k-points, this state lies 123 meV per Mn below parallel spins. The list leaves out further states, from −26 up."]}}